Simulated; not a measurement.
{"formula": "C7H7BBr2O4", "space_group": "P-1", "property": "orbital make-up of the electronic states", "method": {"name": "r²SCAN+rVV10, with Löwdin's projections of the states", "program": "our DFT code", "known_error": "In our tests on 61 crystals, our DFT code and VASP agreed within 0.05 eV on a centre and 1 point on a share nine times in ten, but another choice of orbitals often changes a share by 10 to 60% of itself, and typically moves a centre by 0.1 eV, or by 0.3 for an early metal's d and 0.7 for a metal's p."}, "notes": ["Our DFT code projects the states on free atoms' orbitals, made orthogonal by Löwdin's method, and our own script averages over energy, so counts and shares are approximate.", "A shell's centre is the mean energy of the middle 80% of its filled states, over all its element's atoms, and its marks are the means around their 10% and 90% points. Its count includes its share of the bonds, so a formally empty shell has one too.", "What a shell has below the lowest energy that is counted, as in the 2s bands of N, O and F, is left out, so its count can be short.", "Energies are from the valence-band top, and states are counted down to −12 eV. A shell may have gaps between its marks, so its centre is a mean and needn't be a level. Weight in a distant band can pull a mark far out, and the centre too.", "The shares of the highest filled and the lowest empty state are means over any states that are degenerate with them. Those within 0.3 eV can differ, since a flatter band nearby can outweigh that state.", "The rest of the states lies in shells that aren't named, such as most elements' outer s, or in no orbital, as between the atoms.", "These states are calculated without spin–orbit coupling, which would split Br 4p.", "The remaining notes are on the crystal's structure and ground state.", "In a crystal of molecules, the gap in r²SCAN+rVV10 was typically 35 to 45% narrower than by G₀W₀ in our tests."], "structure": {"cell": {"a": 6.861, "b": 8.291, "c": 9.45, "alpha": 88.23, "beta": 79.36, "gamma": 71}, "sites": [["C", "2i", 0.1716, 0.2711, 0.0658], ["C", "2i", 0.1728, 0.1981, 0.2], ["C", "2i", 0.2164, 0.1675, 0.9427], ["C", "2i", 0.2213, 0.0193, 0.2085], ["C", "2i", 0.2367, 0.946, 0.3496], ["C", "2i", 0.2595, 0.9922, 0.9485], ["C", "2i", 0.2617, 0.9202, 0.0826], ["H", "2i", 0.1372, 0.4077, 0.0559], ["H", "2i", 0.1861, 0.685, 0.613], ["H", "2i", 0.1917, 0.4791, 0.4485], ["H", "2i", 0.2577, 0.809, 0.3592], ["H", "2i", 0.2908, 0.9141, 0.8517], ["H", "2i", 0.3127, 0.8841, 0.5905], ["H", "2i", 0.4826, 0.7238, 0.6409], ["B", "2i", 0.1111, 0.3178, 0.3405], ["O", "2i", 0.0887, 0.6309, 0.5822], ["O", "2i", 0.2284, 0.0327, 0.4549], ["O", "2i", 0.2514, 0.3908, 0.3702], ["O", "2i", 0.3317, 0.7851, 0.6521], ["Br", "2i", 0.2216, 0.2668, 0.7596], ["Br", "2i", 0.3322, 0.6794, 0.0864]], "relaxed_in": "r²SCAN+rVV10", "starting_structure": "a measured one from the Crystallography Open Database"}, "values": {"filled_shells": {"C 2p": {"electrons_per_atom": 2.7, "centre_eV": -4.79, "lower_mark_eV": -9.4, "upper_mark_eV": -0.9}, "H 1s": {"electrons_per_atom": 0.5, "centre_eV": -6.46, "lower_mark_eV": -9.2, "upper_mark_eV": -2.6}, "B 2p": {"electrons_per_atom": 1.3, "centre_eV": -5.0, "lower_mark_eV": -8.5, "upper_mark_eV": -2.5}, "O 2p": {"electrons_per_atom": 4.9, "centre_eV": -4.0, "lower_mark_eV": -8.0, "upper_mark_eV": -1.2}, "Br 4p": {"electrons_per_atom": 5.0, "centre_eV": -2.1, "lower_mark_eV": -5.3, "upper_mark_eV": -0.5}}, "shares_within_0.3_eV_of_the_valence_band_top_percent": {"Br 4p": 49, "C 2p": 48, "O 2p": 2, "the rest": 1}, "shares_within_0.3_eV_of_the_conduction_band_bottom_percent": {"C 2p": 73, "O 2p": 20, "Br 4p": 3, "B 2p": 1, "the rest": 4}, "shares_of_the_highest_filled_state_percent": {"Br 4p": 50, "C 2p": 48, "O 2p": 2, "the rest": 1}, "shares_of_the_lowest_empty_state_percent": {"C 2p": 73, "O 2p": 20, "Br 4p": 2, "B 2p": 1, "the rest": 4}}, "ground_state": {"method": "r²SCAN+rVV10", "program": "our DFT code", "energy_above_hull_meV_per_atom": 251, "magnetic_order": "none"}, "notes_on_the_results": {"notes": ["The remaining notes are on the crystal's structure and ground state.", "Its volume ends 6% smaller than in the measured structure from which it began. The calculation leaves out thermal and zero-point expansion."]}, "run_times": {"this_property": ["Our DFT code, r²SCAN+rVV10 single point with density of states (42 atoms, 48 k-points, 378-point k-mesh for the density of states): 88 s on 16 vCPUs (AMD EPYC)."]}}